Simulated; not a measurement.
{"formula": "C14H18Cl2N2PdS2", "space_group": "P2_1/c", "property": "relaxed structure and formation energy", "method": {"name": "r²SCAN+rVV10", "program": "dft", "known_error": "On molecular and organic crystals with hydrogen in our tests, none with a Hubbard U, it put 14 formation energies 0.1 eV per atom below their measured enthalpies, and made volumes 5% too small, on average. Its competing phases and elements may have used any of our builds. Put on one zero, their energies agreed within 0.13 meV per atom in nine of ten, but about one magnetic run in fifty ended in another state."}, "notes": ["The hull is built from a list of measured and predicted phases of these elements, in the same method. Most of those were relaxed by a learned potential and then loosely by DFT, which in a few left the potential's cell as it was.", "In our tests the cohesive energies of 22 transition metals missed by 0.4 eV per atom on average, and a compound carries its elements' errors in proportion.", "The formation energy leaves out zero-point energy, which matters with so much hydrogen, and in our tests those of compounds rich in N–H bonds lay 0.06 to 0.19 eV per atom below their measured enthalpies.", "The cohesive energy is relative to free atoms, and not to free molecules.", "An organic compound can lie far above the hull and still keep, since its bonds change only over high barriers.", "The groups are judged by their atoms' distances, and leave out bonds to metals.", "A label such as H1 counts that element's sites, in the structure's order.", "Our list of phases has no other structure of this formula, so none was compared."], "caution": "Some of these results are doubtful; see the notes after them.", "values": {"formation_energy_eV_per_atom": -0.145, "energy_above_hull_meV_per_atom": 181, "cohesive_energy_eV_per_atom": 4.58, "band_gap_eV": 1.83, "gap_is_direct": false, "least_direct_gap_eV": 1.88, "density_g_per_cm3": 1.83, "volume_Å3_per_atom": 10.6, "magnetic_order": "none", "covalent_groups_of_non_metals_per_formula_unit": {"C7H9NS": 2}, "dimensions_of_bonding": 0, "is_polar": false, "nearest_neighbours_Å": {"N–H": 1.02, "H–C": 1.08, "C–C": 1.38, "C–S": 1.76, "N–Pd": 2.07, "Pd–Cl": 2.32}, "neighbours": {"N": "2 H at 1.02 and 1.03 Å (107° apart), 1 C at 1.43 Å and 1 Pd at 2.07 Å (C–N–Pd 113°)", "H1 and H2": "1 N at 1.02 to 1.03 Å, facing 1 Cl at 2.32 to 2.34 Å (N–H···Cl 154 to 165°)", "H3, H4, H5, H6, H7, H8 and H9": "1 C at 1.08 to 1.09 Å", "Pd": "2 N at 2.07 Å (180° apart) and 2 Cl at 2.32 Å [PdN₂Cl₂ square]", "C1, C3, C4 and C6": "1 H at 1.08 to 1.09 Å and 2 C at 1.38 to 1.40 Å (C–C–C 120°)", "C2": "2 C at 1.39 Å and 1 N at 1.43 Å", "C5": "2 C at 1.40 Å (119° apart) and 1 S at 1.76 Å", "C7": "3 H at 1.09 Å and 1 S at 1.80 Å", "S": "2 C at 1.76 and 1.80 Å (103° apart)", "Cl": "1 Pd at 2.32 Å"}, "lowest_mixture_of_other_formulas": [{"formula": "CH4", "space_group": "I-43m", "share_of_atoms": 0.321, "formation_energy_eV_per_atom": -0.258, "structure_is_from": "the Materials Project"}, {"formula": "NH4Cl", "space_group": "P-43m", "share_of_atoms": 0.308, "formation_energy_eV_per_atom": -0.706, "structure_is_from": "the Materials Project"}, {"formula": "C", "share_of_atoms": 0.295}, {"formula": "PdS2", "space_group": "Pbca", "share_of_atoms": 0.077, "formation_energy_eV_per_atom": -0.343, "structure_is_from": "the Materials Project"}], "energy_above_that_mixture_meV_per_atom": 181}, "structure": {"cell": {"a": 14.415, "b": 7.845, "c": 7.472, "beta": 101.91}, "sites": [["N", "4e", 0.0818, 0.0757, 0.2478], ["H", "4e", 0.0387, 0.1462, 0.3129], ["H", "4e", 0.0985, 0.5342, 0.8213], ["H", "4e", 0.1006, 0.0863, 0.7513], ["H", "4e", 0.2401, 0.5747, 0.2153], ["H", "4e", 0.2439, 0.5554, 0.6943], ["H", "4e", 0.323, 0.6729, -0.0041], ["H", "4e", 0.3738, 0.7372, 0.2245], ["H", "4e", 0.3863, 0.1055, 0.1568], ["H", "4e", 0.4445, 0.7369, 0.057], ["Pd", "2a", 0, 0, 0], ["C", "4e", 0.1632, 0.1541, 0.7308], ["C", "4e", 0.1643, 0.1689, 0.2284], ["C", "4e", 0.2428, 0.0629, 0.7102], ["C", "4e", 0.2451, 0.0827, 0.2025], ["C", "4e", 0.3239, 0.1482, 0.684], ["C", "4e", 0.3242, 0.1732, 0.1803], ["C", "4e", 0.387, 0.6719, 0.1035], ["S", "4e", 0.4272, 0.0433, 0.6539], ["Cl", "4e", 0.0779, 0.7399, 0.0328]], "relaxed_in": "r²SCAN+rVV10", "before_relaxation": {"source": "a measured one from the Crystallography Open Database", "space_group": "P2_1/c", "cell": {"a": 14.522, "b": 7.9, "c": 7.618, "beta": 101.75}, "sites": [["N", "4e", 0.081, 0.0719, 0.242], ["H", "4e", 0.046, 0.1359, 0.3011], ["H", "4e", 0.0989, 0.5212, 0.8084], ["H", "4e", 0.1087, 0.1021, 0.7411], ["H", "4e", 0.2408, 0.5496, 0.2087], ["H", "4e", 0.2446, 0.5373, 0.6952], ["H", "4e", 0.3312, 0.6648, 0.0116], ["H", "4e", 0.3754, 0.7184, 0.2089], ["H", "4e", 0.3756, 0.1146, 0.1576], ["H", "4e", 0.4359, 0.7266, 0.0604], ["Pd", "2a", 0, 0, 0], ["C", "4e", 0.1625, 0.1591, 0.7257], ["C", "4e", 0.1637, 0.1662, 0.2232], ["C", "4e", 0.2417, 0.0681, 0.7054], ["C", "4e", 0.2438, 0.0804, 0.1975], ["C", "4e", 0.322, 0.1521, 0.6802], ["C", "4e", 0.3223, 0.1717, 0.1756], ["C", "4e", 0.3876, 0.6652, 0.1027], ["S", "4e", 0.4256, 0.0477, 0.6531], ["Cl", "4e", 0.0739, 0.7402, 0.0312]]}}, "measured": ["Measured at 298 K: a = 14.522 Å, b = 7.900 Å, c = 7.618 Å and β = 101.75° (Pan et al., Acta Crystallographica E, 2006; COD 2208131). The relaxed volume is 3.4% smaller. In the measured cell, the relaxed fractional coordinates put every atom but H within 0.06 Å of its measured place, and every H within 0.21 Å. A measured place of H is often rough, above all where it was found with X-rays, which hardly see H and put it too near the atom that it is bonded to."], "notes_on_the_results": {"notes": ["DFT reaches this structure both by itself and after a learned potential has taken the relaxation's first steps. No distortion of lower symmetry was looked for, except any that an order of spins or orbitals brings, so the crystal may be unstable against one.", "The strongest bonds, judged by their lengths, form separate PdC₁₄N₂H₁₈S₂Cl₂ groups, and the shortest contact between those is H–Cl at 2.32 Å. Between atoms other than H it is N–Cl at 3.27 Å.", "The formation energy is relative to N₂ molecules, H₂ molecules, fcc Pd (ferromagnetic in r²SCAN+rVV10, unlike the real metal; the moments lower that metal by about 10 meV per Pd atom), graphite, orthorhombic S₈ and Cl₂ molecules.", "No moments survive from a start with parallel spins.", "The band gap is indirect, from Γ to the zone-boundary point k = (0, 0.5, 0.5). The least direct gap lies at Γ. Here k is in the reciprocal axes of the conventional cell.", "In our tests on crystals of molecules, so narrow a gap in r²SCAN+rVV10 was typically 25 to 40% narrower than HSE06's."]}, "run_times": {"relaxation_and_ground_state": ["The learned potential PET-MAD, first guess at the structure, which DFT may not use (78 atoms): 47 s on 4 vCPUs (AMD EPYC).", "r²SCAN+rVV10 single point, 2 runs (78 atoms, 12 k-points, spin-polarised): 32 to 33 s each on 16 vCPUs (Intel Xeon).", "r²SCAN+rVV10 relaxation, 5 runs (78 atoms): from 14 s (12 k-points, 4 steps) to 89 s (12 k-points, 13 steps) on 16 vCPUs, summing to 3.4 min.", "r²SCAN+rVV10 single point with band energies, 3 runs (78 atoms, 12 k-points): from 19 s (bands at 42 k-points) to 31 s (bands at 60 k-points) on 16 vCPUs, summing to 70 s.", "Together these used 93 vCPU-minutes."]}}